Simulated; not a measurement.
{"formula": "NaHF2", "space_group": "I4/mcm", "property": "Seebeck coefficient against doping and temperature", "of": {"carriers": "electrons"}, "method": {"name": "Boltzmann equation at a constant relaxation time, on HSE06's bands with spin–orbit coupling, as our own script fitted them to its levels and r²SCAN's", "program": "The DFT code and BoltzTraP2 26.3.1", "known_error": "In our only tests with gaps over 1 eV in r²SCAN, on three oxides and TiCoSb, whose gaps reach 2.2 eV, it fell short of all 14 measured coefficients, typically by a third."}, "notes": ["BoltzTraP2 interpolated the bands from 298 k-points that symmetry leaves distinct, and misses further points near the edges by about 1 meV.", "Each mass is that of one parabolic band with as many electrons and the same conductivity or Seebeck coefficient.", "The values without an axis are for grains of all orientations side by side.", "While one sign of carrier conducts, the coefficient depends on how the relaxation time changes with energy, and not on its length. The second set of values has scattering in proportion to the density of states, which in doped crystals missed measurements by more, nearly always falling short, and sometimes had the wrong sign.", "The highest power factor is sought among the dopings of 10¹⁷ to 10²¹ per cm³ that give the coefficient the carriers' own sign, and leave the Fermi level within 0.5 eV of the gap.", "Doping only moves the Fermi level in the static crystal's bands, which is crude at 10²¹ per cm³. Phonon drag and polarons are left out, and whether the crystal can be so doped or so heated isn't calculated.", "The remaining notes are on the crystal's structure and ground state.", "The gap of a halide in r²SCAN is typically 25 to 35% too narrow, by our tests."], "caution": "Some of these results are doubtful; see the notes after them.", "values": {"net_doping_per_cm3": [1e+18, 1e+19, 1e+20, 1e+21], "seebeck_coefficient_microvolt_per_K": {"300 K": [-419, -227, -76, null], "600 K": [-509, -313, -135, null], "900 K": [-562, -365, -179, null]}, "seebeck_coefficient_with_scattering_by_density_of_states_microvolt_per_K": {"300 K": [-371, -184, -52, null], "600 K": [-462, -268, -100, null], "900 K": [-515, -319, -138, null]}, "seebeck_coefficient_by_axis_microvolt_per_K": {"a": {"300 K": [-419, -227, -76, null], "600 K": [-509, -313, -135, null], "900 K": [-562, -365, -178, null]}, "c": {"300 K": [-419, -227, -76, null], "600 K": [-510, -313, -136, null], "900 K": [-563, -366, -179, null]}}, "conductivity_over_relaxation_time_1e18_per_ohm_m_s": {"300 K": [0.05, 0.5, 4.9, null], "600 K": [0.049, 0.49, 4.8, null], "900 K": [0.048, 0.48, 4.8, null]}, "conductivity_over_relaxation_time_by_axis_1e18_per_ohm_m_s": {"a": {"300 K": [0.049, 0.49, 4.8, null], "600 K": [0.048, 0.48, 4.8, null], "900 K": [0.048, 0.48, 4.7, null]}, "c": {"300 K": [0.051, 0.51, 5.0, null], "600 K": [0.05, 0.5, 4.9, null], "900 K": [0.049, 0.49, 4.9, null]}}, "fermi_level_above_the_conduction_band_bottom_eV": {"300 K": [-0.06, 0.01, 0.13, null], "600 K": [-0.18, -0.05, 0.12, null], "900 K": [-0.31, -0.13, 0.09, null]}, "conductivity_mass_in_electron_masses": {"300 K": [0.57, 0.57, 0.58, null], "600 K": [0.58, 0.58, 0.58, null], "900 K": [0.58, 0.58, 0.59, null]}, "seebeck_mass_in_electron_masses": {"300 K": [0.56, 0.56, 0.57, null], "600 K": [0.56, 0.57, 0.57, null], "900 K": [0.57, 0.57, 0.57, null]}, "highest_power_factor_over_relaxation_time_1e10_W_per_m_K2_s": {"300 K": 3.2, "600 K": 8.8, "900 K": 16}, "doping_at_that_power_factor_per_cm3": {"300 K": 4e+19, "600 K": 1e+20, "900 K": 2e+20}, "seebeck_coefficient_at_that_power_factor_microvolt_per_K": {"300 K": -129, "600 K": -130, "900 K": -131}, "gap_of_these_bands_eV": 9.46}, "structure": {"cell": {"a": 5.145, "c": 5.753}, "sites": [["Na", "4a", 0, 0, 0.25], ["H", "4d", 0, 0.5, 0], ["F", "8h", 0.1563, 0.6563, 0]], "relaxed_in": "r²SCAN", "starting_structure": "a calculated one from the Materials Cloud three-dimensional crystals database, as copied in the data set Massive Atomic Diversity"}, "ground_state": {"method": "r²SCAN", "program": "dft", "energy_above_hull_meV_per_atom": 18, "magnetic_order": "none"}, "notes_on_the_results": {"notes": ["The bands are r²SCAN's, corrected by a fit to HSE06's own levels at 81 k-points. Near the edges the fit misses a point that is left out of it by about 9 meV, on average.", "The bands have a gap of 9.46 eV, against a gap of 8.07 eV in r²SCAN with spin–orbit coupling.", "Within 0.3 eV of their bottom, the conduction bands have minima at Γ (one valley).", "A null Seebeck coefficient at one doping is where the Fermi level would lie over 0.5 eV beyond the gap, which wasn't calculated.", "The remaining notes are on the crystal's structure and ground state.", "The crystal lies 18 meV per atom above another structure of this formula, a measured one (COD 1541847) in space group R-3m."]}, "run_times": {"this_property": ["r²SCAN+SOC single point with band energies, 3 runs (8 atoms, 5×5×5 k-mesh): from 6 s (bands at 59 k-points) to 9 s (bands at 218 k-points) on 16 vCPUs (Intel Xeon), summing to 21 s.", "r²SCAN+SOC single point with band energies, 3 runs (8 atoms, 5×5×5 k-mesh): from 7 s (bands at 13 k-points) to 8 s (bands at 16 k-points) on 4 vCPUs (Intel Xeon), summing to 22 s.", "Gaussian-process model of a hybrid's correction to the bands, 4 runs: 1 to 3 s each on 4 vCPUs (AMD EPYC), summing to 8 s.", "HSE06+SOC single point with band energies, 3 runs (8 atoms, 4×4×4 k-mesh, light settings): from 24 s to 41 s (both of those: bands at 20 k-points) on 16 vCPUs (Intel Xeon), summing to 1.8 min.", "BoltzTraP2, band interpolation and Boltzmann transport (8 atoms, 8 bands, 298 irreducible k-points): 10 s on 4 vCPUs (AMD EPYC).", "BoltzTraP2, band interpolation and search for valleys (8 atoms, 8 bands, 298 irreducible k-points): 6 s on 4 vCPUs (AMD EPYC).", "Together these used 37 vCPU-minutes."]}}